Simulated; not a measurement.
{"formula": "Rb2Ag2PuSe4", "space_group": "C2/m", "property": "relaxed structure and formation energy", "method": {"name": "r²SCAN+rVV10", "program": "dft", "known_error": "On compounds of Pa to Cm in our tests, with or without rVV10, it missed over 50 measured formation enthalpies by 0.07 to 0.08 eV per atom and 147 volumes by 2.2% on average."}, "notes": ["A learned potential took the relaxation's first steps, and DFT finished it. No distortion of lower symmetry was looked for, except any that an order of spins or orbitals brings, so the crystal may be unstable against one.", "The values with spin–orbit coupling rest on a further run, with no atom moved and the spins started along c. All the others leave it out. With Pa to Cm we haven't tested the coupling's effect on the formation energy against measurement, and it can differ much between functionals and between programs.", "The hull is built from a list of measured and predicted phases of these elements, in the same method. Most of those were relaxed by a learned potential and then loosely by DFT, which in a few left the potential's cell as it was.", "In our tests the cohesive energies of 22 transition metals missed by 0.4 eV per atom on average, and a compound carries its elements' errors in proportion.", "In our tests the cohesive energies of Th to Cm missed by up to 1 eV per atom.", "The density takes Pu's mass number as 244.", "A label such as Se1 counts that element's sites, in the structure's order.", "The formation energy is relative to bcc Rb, fcc Ag, distorted δ-Pu (not its usual form, antiferromagnetic in r²SCAN+rVV10, unlike the real metal) and trigonal Se.", "Our list of phases has no other structure of this formula, so none was compared.", "A partly filled 5f shell has several states in r²SCAN, and a calculation can end in one that is up to 0.1 eV per atom above the lowest, with another gap and another ranking of the magnetic orders.", "The moments on plutonium are the spins alone, without the orbital moment, which opposes the spin and is usually as large or larger. The real moments on plutonium, and their order, may be quite different, or they may vanish. With five 5f electrons plutonium's real moment is about 1 μB at most, and with six it is zero, so a larger spin here doesn't mean a larger real moment.", "Plutonium has no stable isotope, so this crystal is radioactive.", "r²SCAN+rVV10 can choose the wrong magnetic order, or give one to a crystal that really has none."], "caution": "Some of these results are doubtful; see the notes after them.", "structure": {"cell": {"a": 15.429, "b": 4.254, "c": 8.068, "beta": 109.7}, "sites": [["Rb", "4i", 0.1341, 0, 0.5703], ["Ag", "4i", 0.3182, 0, 0.0178], ["Pu", "2a", 0, 0, 0], ["Se", "4i", 0.1922, 0, 0.1922], ["Se", "4i", 0.4891, 0, 0.2332]], "relaxed_in": "r²SCAN+rVV10", "before_relaxation": {"source": "a calculated one from the Alexandria database", "space_group": "C2/m", "cell": {"a": 15.581, "b": 4.304, "c": 8.212, "beta": 109.13}, "sites": [["Rb", "4i", 0.1349, 0, 0.5714], ["Ag", "4i", 0.3199, 0, 0.0168], ["Pu", "2a", 0, 0, 0], ["Se", "4i", 0.1914, 0, 0.189], ["Se", "4i", 0.49, 0, 0.2294]]}}, "values": {"formation_energy_eV_per_atom": -1.167, "energy_above_hull_meV_per_atom": 0, "cohesive_energy_eV_per_atom": 3.67, "band_gap_eV": 0.27, "gap_is_direct": false, "least_direct_gap_eV": 0.48, "density_g_per_cm3": 6.3, "volume_Å3_per_atom": 27.7, "magnetic_order": "antiferromagnetic", "kind_of_order_is_decided_in_this_method": true, "net_moment_μB_per_formula_unit": 0.0, "formation_energy_with_spin_orbit_eV_per_atom": -1.171, "band_gap_with_spin_orbit_eV": 0.29, "dimensions_of_bonding": 3, "is_polar": false, "nearest_neighbours_Å": {"Ag–Se": 2.62, "Pu–Se": 2.85, "Rb–Se": 3.45}, "neighbours": {"Rb": "7 Se at 3.45 to 3.58 Å", "Ag": "4 Se (1 at 2.62, 2 at 2.69 and 1 at 2.76 Å) and 2 Ag at 2.94 Å [AgSe₄ tetrahedron, angles 104 to 115°]", "Pu": "6 Se (2 at 2.85 and 4 at 2.88 Å) [PuSe₆ octahedron, angles 85 to 95°]", "Se1": "3 Ag (2 at 2.69 and 1 at 2.76 Å), 1 Pu at 2.85 Å and 3 Rb (2 at 3.45 and 1 at 3.46 Å)", "Se2": "1 Ag at 2.62 Å, 2 Pu at 2.88 Å and 4 Rb (2 at 3.56 and 2 at 3.58 Å)"}, "shortest_distances_of_other_pairs_Å": {"Ag–Pu": 3.56, "Rb–Ag": 3.77, "Rb–Rb": 3.9}, "lowest_mixture_of_other_formulas": [{"formula": "RbAgPuSe3", "space_group": "Cmcm", "share_of_atoms": 0.667, "formation_energy_eV_per_atom": -1.309, "structure_is_by_analogy": true}, {"formula": "RbAgSe", "space_group": "P6_3/mmc", "share_of_atoms": 0.333, "formation_energy_eV_per_atom": -0.8, "structure_is_from": "our own calculations"}], "energy_above_that_mixture_meV_per_atom": -28}, "notes_on_the_results": {"notes": ["Through its 4 Se, Ag shares edges with 2 Ag and 2 Pu, and corners with 2 Ag (Ag–Se–Ag 104°) and 1 Pu. Through its 6 Se, Pu shares edges with 4 Ag and 2 Pu, and corners with 2 Ag. That count leaves out Rb.", "Its gap is called direct or indirect in the zone of the magnetic cell, which is twice as large as the crystal's primitive cell and folds its bands. r²SCAN puts the filled 5f levels of plutonium too high and the empty ones too low, so the real gap may be much wider than r²SCAN's.", "Spin–orbit coupling changes the gap by at most a third, and on average narrows the direct gaps by under a third of the least one, so the bands are taken not to be inverted by it. Its band edges weren't searched for again with spin–orbit coupling, so its gap with that may be too wide."]}, "run_times": {"relaxation_and_ground_state": ["The learned potential PET-OMat, first guess at the structure, which DFT may not use (9 atoms): 8 s on 4 vCPUs (AMD EPYC).", "r²SCAN+rVV10 single point, 2 runs (9 atoms, spin-polarised): 38 s (80 k-points, light settings) and 1.8 min (36 k-points) on 4 vCPUs.", "r²SCAN+rVV10 single point, 11 runs (spin-polarised): from 23 s (9 atoms, 96 k-points, light settings) to 61 s (18 atoms, 80 k-points) on 16 vCPUs, summing to 7.5 min.", "r²SCAN+rVV10 relaxation (9 atoms, 80 k-points, spin-polarised, 6 steps): 3.0 min on 16 vCPUs (Intel Xeon).", "r²SCAN+rVV10 single point with band energies, 3 runs (18 atoms, spin-polarised): from 58 s (36 k-points, bands at 9 k-points) to 1.8 min (80 k-points, bands at 90 k-points) on 16 vCPUs (AMD EPYC), summing to 3.9 min.", "r²SCAN+rVV10+SOC single point with band energies (18 atoms, 36 k-points, bands at 9 k-points): 8.8 min on 16 vCPUs (AMD EPYC).", "Together these used 6.4 vCPU-hours."]}}